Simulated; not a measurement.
{"formula": "Ba2HfTe2S2", "space_group": "I4/mmm", "property": "surface energy and band edges", "of": {"face": "(0 0 1)", "termination": "Te, with Ba at 0.63 Å beneath it as cut"}, "method": {"name": "r²SCAN+rVV10 on a slab, with HSE06 for the band edges that are marked so", "program": "dft", "known_error": "In our tests on ten faces, ionisation energies were on average 0.4 eV off in HSE06 and 0.8 in r²SCAN, and up to 1.1 and 1.7 too low (MgO), and seven faces' affinities 0.3 and 0.4 eV off on average, and up to 0.9 and 1.2; the surface energy is untested."}, "notes": ["The cut breaks 8.0 Ba–Te (3.50 Å) bonds per nm², for the two new faces together.", "The slab is bare and stoichiometric. A learned potential (PET-OMat) chose its cut and starting positions, from which r²SCAN+rVV10 relaxed it, with its middle held. A reconstruction may have been missed.", "The remaining notes are on the crystal's structure and ground state.", "The ground state's two gaps alone don't show whether spin–orbit coupling has inverted the bands.", "With spin–orbit coupling a gap in r²SCAN+rVV10 is usually too narrow, unless the bands are inverted, so it needn't be nearer the real one than the gap without."], "caution": "Some of these results are doubtful; see the notes after them.", "values": {"surface_energy_J_per_m2": 0.32, "ionisation_energy_eV": 4.89, "electron_affinity_eV": 4.44, "ionisation_energy_hse06_eV": 5.09, "electron_affinity_hse06_eV": 4.28, "gap_at_face_eV": 0.45, "tensile_surface_stress_averaged_over_directions_N_per_m": 0.4, "outer_atoms_move_out_from_slab_middle_A": {"Te": 0.04}}, "structure": {"cell": {"a": 4.995, "c": 17.385}, "sites": [["Ba", "4e", 0, 0, 0.3689], ["Hf", "2a", 0, 0, 0], ["Te", "4e", 0, 0, 0.1674], ["S", "4c", 0, 0.5, 0]], "relaxed_in": "r²SCAN+rVV10", "starting_structure": "a guess, made by putting other elements into another crystal's structure, and relaxing or resizing it with learned potentials", "slab": {"atoms": 21, "thickness_A": 26.1, "surface_cell": {"a": 4.99, "b": 4.99, "gamma": 90.0}}}, "ground_state": {"method": "r²SCAN+rVV10", "program": "dft", "energy_above_hull_meV_per_atom": 0, "magnetic_order": "none"}, "notes_on_the_results": {"notes": ["The values leave out spin–orbit coupling, which takes the crystal's gap from 0.45 to 0.23 eV, and can move both band edges. If it inverts the bands, the real face may have states that cross the gap.", "The remaining notes are on the crystal's structure and ground state.", "In r²SCAN+rVV10, a gap as narrow as this crystal's is often half the real one, or less."]}, "run_times": {"this_property": ["The learned potential PET-OMat, first guess at the structure, which DFT may not use (7 atoms): 9 s on 4 vCPUs (AMD EPYC).", "The learned potential PET-OMat, screening and relaxations of candidate slabs, 3 runs (at most 128 atoms): from 32 s (1 face) to 2.1 min (13 faces) on 16 vCPUs, summing to 3.1 min.", "r²SCAN+rVV10 relaxation in a fixed cell, 6 runs (cell with vacuum): from 11 s (14 atoms, 25 k-points, 4 steps) to 2.3 min (105 atoms, 4 k-points, 6 steps) on 16 vCPUs (AMD EPYC), summing to 6.5 min.", "r²SCAN+rVV10 single point, 5 runs: from 10 s (7 atoms, 144 k-points) to 36 s (35 atoms, 4 k-points, cell with vacuum) on 4 vCPUs, summing to 1.9 min.", "r²SCAN+rVV10 single point, 7 runs: from 11 s (7 atoms, 186 k-points) to 2.1 min (105 atoms, 6 k-points, cell with vacuum) on 16 vCPUs (AMD EPYC), summing to 5.6 min.", "r²SCAN+rVV10 single point with band energies, 3 runs (cell with vacuum): from 20 s (21 atoms, 36 k-points, bands at 17 k-points) to 4.7 min (105 atoms, 6 k-points, bands at 12 k-points) on 16 vCPUs (AMD EPYC), summing to 7.2 min.", "r²SCAN+rVV10 single point with band energies, 2 runs (7 atoms, bands at 1 k-point): 7 s (64 k-points) and 8 s (147 k-points) on 4 vCPUs (Intel Xeon).", "HSE06 single point with band energies (7 atoms, 64 k-points, bands at 1 k-point): 22 s on 16 vCPUs (AMD EPYC).", "HSE06 single point, 3 runs (cell with vacuum): from 29 s (14 atoms, 16 k-points) to 4.7 min (70 atoms, 2 k-points) on 16 vCPUs (AMD EPYC), summing to 6.7 min.", "Together these used 8.0 vCPU-hours.", "These runs were for 3 cuts of its faces together."]}}